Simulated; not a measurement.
{"formula": "Hg2GeO4", "space_group": "Fddd", "property": "point defect", "of": {"defect": "V on Ge's site"}, "method": {"name": "HSE06 supercell at one k-point, with the atoms held where r²SCAN+rVV10 left them after a search in PBEsol, and corrected for its size", "program": "VASP 6.6.1, with our DFT code for the band gap and the permittivities, and pydefect 0.10.1 for the correction", "known_error": "Twelve levels of V to Ni in five semiconductors, none an oxide or halide, lay 0.2 eV too near the valence band on average and up to 0.75."}, "notes": ["Charges from +1 to −1 were calculated, in a supercell of 56 atoms whose images lie 10.2 Å apart. There, at one mean-value k-point, away from Γ, VASP relaxed twelve defect structures with PBEsol, and then, with r²SCAN+rVV10, the best at each charge that the defect held. A relaxation stops, often at its first step in the second functional, once it is predicted to gain under 4 meV more in the first or 8 meV in the second, and that gain is counted. One that runs out of steps may have up to 50 meV left. The size correction (after Kumagai and Oba) uses a static permittivity of 8.8 to 14.6 by axis.", "Where V has a partly filled d or f shell, its levels are less sure, since its structures and spins come from semilocal functionals, and a hybrid too can misplace such a shell.", "Only the nearest neighbours are listed, so longer bonds may be left out.", "A shallow level's depth isn't the hybrid's own, since the model takes its mass and permittivity from the study in r²SCAN.", "The remaining notes are on the crystal's structure and ground state.", "The gap in r²SCAN+rVV10 is typically 20 to 30% too narrow, by our tests."], "caution": "Some of these results are doubtful; see the notes after them.", "structure": {"origin_choice": 2, "cell": {"a": 6.639, "b": 10.483, "c": 11.529}, "sites": [["Hg", "16f", 0.125, 0.4512, 0.125], ["Ge", "8a", 0.125, 0.125, 0.125], ["O", "32h", 0.0187, 0.268, 0.4584]], "relaxed_in": "r²SCAN+rVV10", "starting_structure": "a measured one from the Crystallography Open Database"}, "values": {"host_band_gap_eV": 2.29, "stable_charges": [1, 0], "transition_levels": [{"charges": "+1/0", "above_valence_band_eV": 2.24, "below_conduction_band_eV": 0.04, "kind": "shallow donor"}]}, "ground_state": {"method": "r²SCAN+rVV10", "program": "our DFT code", "energy_above_hull_meV_per_atom": 18, "magnetic_order": "none"}, "notes_on_the_results": {"notes": ["VASP then ran HSE06 on two of the defect's structures and on the perfect cell, with the atoms held. Those are the states that were stable in r²SCAN or might become so, with any other spin that lay lowest in PBEsol but that neither of the two could hold, and the hybrid hasn't tested any other charge. The valence-band top is the perfect cell's highest level, moved by r²SCAN's step from its k-point to the true top, and the gap of 2.3 eV is HSE06's by our DFT code. These values leave out spin–orbit coupling, which hardly changes the ground state's gap.", "As the Fermi level rises through the gap, the defect's charge goes from +1 to 0. (+1/0) is shallow: no deeper state of its electron was found, and a hydrogen-like model with a calculated band mass of 0.4 free-electron masses binds it by roughly 0.045 eV. No negative state was found to be stable in the gap.", "Counting from the valence-band top, the study from r²SCAN+rVV10's energies, in the same gap, has (+1/0) shallow, about 0.045 eV from the conduction-band bottom by a hydrogen-like model.", "At a charge of +1, it has 4 O at 1.72 Å, where Ge had 4 O at 1.76 Å.", "In HSE06 some of the charge is in a band at a charge of 0, so that state is left out.", "These further numbers aren't settled. A state at a charge of 0 isn't counted, since some of the charge is in a band. If it is counted, then by HSE06's own states, at +1 and 0, (+1/0) lies 0.69 eV inside the conduction band. The energy of so spread an electron depends on the cell. At its one k-point, the perfect crystal's lowest empty level lies 1.20 eV above the conduction-band bottom, and the electron gains up to 0.16 eV by exchange with itself.", "The remaining notes are on the crystal's structure and ground state.", "Learned potentials relaxed some other structures of this formula and put them higher, and DFT didn't calculate them, so one may still be lower."]}, "run_times": {"this_property": ["Our DFT code, r²SCAN single point, 2 runs (14 atoms): 8 s (45 k-points) and 15 s (6×6×6 k-mesh) on 4 vCPUs (AMD EPYC).", "Our DFT code, r²SCAN single point with band energies, 3 runs (14 atoms): from 8 s (45 k-points, bands at 12 k-points) to 14 s (45 k-points, bands at 58 k-points) on 4 vCPUs (AMD EPYC), summing to 33 s.", "Our DFT code, HSE06 single point with band energies (14 atoms, 105 k-points, bands at 3 k-points): 2.0 min on 16 vCPUs (AMD EPYC).", "Our DFT code, r²SCAN DFPT Γ-point phonons, permittivity and Born charges with their ground state (14 atoms, 5×5×5 k-mesh, further k-points of its own for the field's response): 86 s on 16 vCPUs (AMD EPYC).", "pydefect, finite-size charge corrections, 12 runs: 1 to 3 s each on 4 vCPUs, summing to 24 s.", "Its runs, timed or not, include those on the perfect crystal, and the semilocal search for the defect's structures."]}}